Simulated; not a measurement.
{"formula": "RbGdF4", "space_group": "P4/mmm", "property": "effective masses", "method": {"name": "r²SCAN without spin–orbit coupling or phonons, as the bare bands' conductivity masses, averaged over each edge's carriers at 300 K", "program": "The DFT code and BoltzTraP2 26.3.1"}, "notes": ["A carrier's mass is the harmonic mean over directions.", "The distance to the next band is the least at one k-point, among the states within 0.1 eV of the edge.", "A density-of-states mass is that of one band with both spins which would hold as many carriers.", "Spin–orbit coupling on its heavy atoms can change the masses markedly.", "The moments are held in their order, which a real crystal may have lost at 300 K. Another order, even of nearly the same energy, can halve or double a heavy mass.", "Values are capped at 50 mₑ. A heavier mass is only rough, and the interpolation's noise can make it far too light.", "The remaining notes are on the crystal's structure and ground state.", "The gap of a halide in r²SCAN is typically 25 to 35% too narrow, by our tests.", "r²SCAN can choose the wrong magnetic order, or give one to a crystal that really has none."], "caution": "Some of these results are doubtful; see the notes after them.", "values": {"electron_mass_mₑ": 25, "electron_masses_by_direction_mₑ": {"in the ab plane": 19, "along c": "over 50"}, "electron_density_of_states_mass_mₑ": 13, "effective_density_of_conduction_states_at_300_K_per_cm3": 1.2e+21, "conduction_bottom_at": "A", "distance_to_the_next_conduction_band_of_its_spin_eV": 0.0, "distance_to_the_conduction_bottom_of_the_other_spin_eV": 0.61, "hole_mass_mₑ": 2.9, "hole_masses_by_direction_mₑ": {"in the ab plane": 1.9, "along c": "over 50"}, "hole_density_of_states_mass_mₑ": 3.1, "effective_density_of_valence_states_at_300_K_per_cm3": 1.4e+20, "valence_top_at": "M", "distance_to_the_next_valence_band_of_its_spin_eV": 0.24, "distance_to_the_valence_top_of_the_other_spin_eV": 0.25}, "structure": {"cell": {"a": 3.917, "c": 6.551}, "sites": [["Rb", "1a", 0, 0, 0], ["Gd", "1d", 0.5, 0.5, 0.5], ["F", "4i", 0, 0.5, 0.3046]], "relaxed_in": "r²SCAN", "starting_structure": "a calculated one, made by putting other elements into a structure from the Materials Project or the Crystallography Open Database and relaxing it with the learned potential PET-OMat"}, "ground_state": {"method": "r²SCAN", "program": "dft", "energy_above_hull_meV_per_atom": 28, "magnetic_order": "ferromagnetic", "kind_of_order_is_decided_in_this_method": false}, "notes_on_the_results": {"notes": ["Electrons, whose edge lies at A: 19.4 mₑ in the ab plane and 60 along c, with a harmonic mean of 25.0. Their density-of-states mass, that of one band with both spins which would hold as many carriers as all their valleys do, is 12.9 mₑ. At the edge's own wavevector, the next band of its spin lies 0.08 eV higher. Among the states within 0.1 eV of the edge, that vertical distance falls to zero. The other spin's edge lies about 0.61 eV higher.", "Holes, whose edge lies at M: 1.93 mₑ in the ab plane and 1900 along c, with a harmonic mean of 2.90. Their density-of-states mass, that of one band with both spins which would hold as many carriers as all their valleys do, is 3.15 mₑ. At the edge's own wavevector, the next band of its spin lies 0.26 eV lower. Among the states within 0.1 eV of the edge, that vertical distance falls to about 0.24 eV. The other spin's edge lies about 0.25 eV lower.", "HSE06 puts the conduction bottom at Γ, so the electrons' masses may differ from these.", "HSE06 puts the valence top in the other spin, so the holes' masses may differ from these.", "The conduction bottom is probably gadolinium's empty 4f level, as it chiefly was in 161 of the 162 similar crystals with such heavy electrons whose edges we analysed. The electrons' masses then depend strongly on where that level falls, and in one repeat a second code's was nearly three times as heavy.", "The remaining notes are on the crystal's structure and ground state.", "The crystal lies 28 meV per atom above another structure of this formula, one built by analogy with a form of RbNdF₄, in space group Pnma.", "The magnetic order is undecided, since the lowest states are too close to rank with confidence."], "on_the_method": {"known_error": "We have no test on magnets or on bands as narrow as its electrons', whose masses depend strongly on the functional, and whose real carriers often hop as small polarons."}}, "run_times": {"this_property": ["r²SCAN single point with band energies, 4 runs (6 atoms, 392 k-points, spin-polarised): from 9 s (bands at 1 k-point) to 26 s (bands at 65 k-points) on 4 vCPUs (Intel Xeon), summing to 63 s.", "r²SCAN single point with band energies, 2 runs (6 atoms, 392 k-points, bands at 320 k-points, spin-polarised): 11 to 15 s each on 16 vCPUs (Intel Xeon).", "BoltzTraP2, band interpolation and Boltzmann transport (6 atoms, 13 bands, 196 irreducible k-points): 9 s on 4 vCPUs (AMD EPYC).", "Together these used 12 vCPU-minutes."]}}